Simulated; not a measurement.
{"formula": "Cs2NaScF6", "space_group": "Fm-3m", "property": "point defect", "of": {"defect": "F vacancy"}, "method": {"name": "DD-RSH-CAM supercell at one k-point, with the atoms held where r²SCAN left them after a search in PBEsol, and corrected for its size", "program": "VASP 6.6.1, with our DFT code for the band gap and the permittivities, and pydefect 0.10.1 for the correction", "known_error": "Seven anion vacancies' levels were 0.2 eV from measured ones on average."}, "notes": ["Charges from +1 to −1 were calculated, in a supercell of 60 atoms whose images lie 10.8 Å apart. There, at one mean-value k-point, away from Γ, VASP relaxed seven defect structures with PBEsol, and then, with r²SCAN, the best at each charge that the defect held. A relaxation stops, often at its first step in the second functional, once it is predicted to gain under 4 meV more in the first or 8 meV in the second, and that gain is counted. One that runs out of steps may have up to 50 meV left. The size correction (after Kumagai and Oba) uses a static permittivity of 7.0.", "The remaining notes are on the crystal's structure and ground state.", "The gap of a halide in r²SCAN is typically 25 to 35% too narrow, by our tests."], "caution": "Some of these results are doubtful; see the notes after them.", "values": {"host_band_gap_eV": 13.27, "stable_charges": [1, 0, -1], "transition_levels": [{"charges": "+1/0", "above_valence_band_eV": 9.62, "below_conduction_band_eV": 3.65}, {"charges": "0/-1", "above_valence_band_eV": 11.54, "below_conduction_band_eV": 1.73}]}, "structure": {"cell": {"a": 8.823}, "sites": [["Cs", "8c", 0.25, 0.25, 0.25], ["Na", "4a", 0, 0, 0], ["Sc", "4b", 0.5, 0.5, 0.5], ["F", "24e", 0.2697, 0, 0]], "relaxed_in": "r²SCAN", "starting_structure": "a calculated one from the Materials Project"}, "ground_state": {"method": "r²SCAN", "program": "our DFT code", "energy_above_hull_meV_per_atom": 0, "magnetic_order": "none"}, "notes_on_the_results": {"notes": ["VASP then ran DD-RSH-CAM on three of the defect's structures and on the perfect cell, with the atoms held. Those are the states that were stable in r²SCAN or might become so, and the hybrid hasn't tested any other charge. The valence-band top is the perfect cell's highest level, moved by r²SCAN's step from its k-point to the true top, and the gap of 13.3 eV is DD-RSH-CAM's by our DFT code. DD-RSH-CAM's share of exact exchange falls from 100% at short range to 44% at long range, which is the inverse of the crystal's electronic permittivity, and is half way between at 0.3 Å.", "As the Fermi level rises through the gap, the defect's charge goes from +1 to 0, then −1. (+1/0) lies 9.62 eV above the valence-band top and 3.65 eV below the conduction-band bottom. (0/−1) lies 11.54 eV above the valence-band top and 1.73 eV below the conduction-band bottom.", "Counting from the valence-band top, the study from r²SCAN's energies, in HSE06's gap of 9.4 eV, has (+1/0) at 6.81 eV; (0/−1) at 8.74 eV. That puts (+1/0) 2.63 eV and (0/−1) 0.70 eV below HSE06's conduction-band bottom.", "At a charge of +1, its nearest Sc (at first 2.03 Å away) moves about 0.3 Å outwards, and its nearest Na (at first 2.38 Å away) moves about 0.2 Å outwards. At a charge of 0, with one unpaired electron and 71% of the atoms' spin on one Sc, its nearest Sc (at first 2.03 Å away) moves by under 0.05 Å on average, and its nearest Na (at first 2.38 Å away) moves about 0.1 Å outwards. At a charge of −1, its nearest Sc (at first 2.03 Å away) moves about 0.15 Å inwards, and its nearest Na (at first 2.38 Å away) moves about 0.15 Å inwards.", "In the study in r²SCAN, the last electron at a charge of −1 is bound hardly more deeply, if at all, than one that traps itself in the perfect crystal, which gains 1.62 eV with its self-interaction avoided. So it may belong or pass to the host, and that charge may not be stable. In our tests on seven alkali halides, DD-RSH-CAM's gap was within 0.45 eV of the measured one in five, and 0.8 and 1.3 eV too wide in the two fluorides. So this gap may be too wide, and levels may lie nearer one edge or both than is given."]}, "run_times": {"this_property": ["Our DFT code, r²SCAN DFPT permittivity and Born charges with their ground state (10 atoms, 4×4×4 k-mesh, further k-points of its own for the field's response): 14 s on 4 vCPUs (AMD EPYC).", "Our DFT code, RPA@r²SCAN dielectric matrix at one q-point with its ground state (10 atoms, 4 k-points, 716 empty bands, 150 eV screening cutoff): 5 s on 16 vCPUs (AMD EPYC).", "Our DFT code, DD-RSH-CAM single point (10 atoms, 3×3×3 k-mesh): 19 s on 16 vCPUs (Intel Xeon).", "Our DFT code, DD-RSH-CAM's screened stand-in single point with band energies (10 atoms, 3×3×3 k-mesh, bands at 3 k-points): 15 s on 16 vCPUs (AMD EPYC).", "Our DFT code, r²SCAN single point (10 atoms, 4×4×4 k-mesh): 4 s on 4 vCPUs (AMD EPYC).", "Our DFT code, HSE06 single point with band energies (10 atoms, 3×3×3 k-mesh, bands at 3 k-points): 15 s on 16 vCPUs (AMD EPYC).", "Our DFT code, r²SCAN single point with band energies (10 atoms, 5×5×5 k-mesh, bands at 4 k-points): 4 s on 4 vCPUs (AMD EPYC).", "Our DFT code, r²SCAN DFPT Γ-point phonons, permittivity and Born charges with their ground state (10 atoms, 4×4×4 k-mesh, further k-points of its own for the field's response): 33 s on 4 vCPUs (AMD EPYC).", "pydefect, finite-size charge corrections, 8 runs: 2 s each on 4 vCPUs, summing to 16 s.", "Its runs, timed or not, include those on the perfect crystal, and the semilocal search for the defect's structures."]}}